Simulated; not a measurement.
{"formula": "Cd2ZnSe2S", "space_group": "Cmc2_1", "property": "point defect", "of": {"defect": "N on Se's site"}, "method": {"name": "DD-RSH-CAM supercell at one k-point, with the atoms held where r²SCAN+rVV10 left them after a search in PBEsol, and corrected for its size", "program": "VASP 6.6.1, with our DFT code for the band gap and the permittivities, and pydefect 0.10.1 for the correction", "known_error": "Four deep acceptors' levels were 0.4 to 1.2 eV deeper than measured."}, "notes": ["Charges from +3 to −1 were calculated, in a supercell of 48 atoms whose images lie 9.8 Å apart. There, at one mean-value k-point, away from Γ, VASP relaxed 15 defect structures with PBEsol, and then, with r²SCAN+rVV10, the best at each charge that the defect held. A relaxation stops, often at its first step in the second functional, once it is predicted to gain under 4 meV more in the first or 8 meV in the second, and that gain is counted. One that runs out of steps may have up to 50 meV left. The size correction (after Kumagai and Oba) uses a static permittivity of 9.2 to 9.8 by axis.", "VASP then ran DD-RSH-CAM on four of the defect's structures and on the perfect cell, with the atoms held. Those are the states that were stable in r²SCAN or might become so, and the hybrid hasn't tested any other charge. The valence-band top is the perfect cell's highest level, moved by r²SCAN's step from its k-point to the true top, and the gap of 2.6 eV is DD-RSH-CAM's by our DFT code. DD-RSH-CAM's share of exact exchange falls from 100% at short range to 16% at long range, which is the inverse of the crystal's electronic permittivity, and is half way between at 0.4 Å.", "Only the nearest neighbours are listed, so longer bonds may be left out.", "The remaining notes are on the crystal's structure and ground state.", "The gap in r²SCAN+rVV10 is typically 20 to 30% too narrow, by our tests."], "caution": "Some of these results are doubtful; see the notes after them.", "structure": {"cell": {"a": 12.505, "b": 7.166, "c": 6.708}, "sites": [["Cd", "8b", 0.1588, 0.1754, 0], ["Zn", "4a", 0, 0.3515, 0.4833], ["Se", "8b", 0.1557, 0.1793, 0.6059], ["S", "4a", 0, 0.3563, 0.1348]], "relaxed_in": "r²SCAN+rVV10", "starting_structure": "a calculated one from the Alexandria database"}, "values": {"host_band_gap_eV": 2.58, "stable_charges": [0, -1], "further_charges_may_be_stable": true, "transition_levels": [{"charges": "0/-1", "above_valence_band_eV": 0.75, "below_conduction_band_eV": 1.84}]}, "ground_state": {"method": "r²SCAN+rVV10", "program": "our DFT code", "energy_above_hull_meV_per_atom": 22, "magnetic_order": "none"}, "notes_on_the_results": {"notes": ["As the Fermi level rises through the gap, the defect's charge goes from 0 to −1. (0/−1) lies 0.75 eV above the valence-band top and 1.84 eV below the conduction-band bottom. No positive state was found to be stable in the gap (but no starting structure put a second hole into the first one's distortion).", "Counting from the valence-band top, the study from r²SCAN+rVV10's energies, in HSE06's gap of 2.0 eV, has (0/−1) at 0.27 eV. That puts (0/−1) 1.76 eV below HSE06's conduction-band bottom. That study's energy at a charge of 0 isn't plain r²SCAN's, whose self-interaction tends to spread a carrier. The trapped hole's energy is taken from its orbital, as calculated in the same structure without that carrier.", "At a charge of −1, it has 1 Zn at 1.93 Å and 3 Cd at 2.19 Å, where Se had 1 Zn at 2.45 Å and 3 Cd at 2.64 Å. At a charge of 0, with one unpaired electron and 75% of the atoms' spin on one N, it has 1 Zn at 1.97 Å and 3 Cd at 2.18 to 2.34 Å, where Se had 1 Zn at 2.45 Å and 3 Cd at 2.64 Å.", "At a charge of 0, DD-RSH-CAM leaves a force of 0.7 eV/Å, net of any in the perfect cell, on an atom, so that state might gain up to some tenths of an eV by relaxing."]}, "run_times": {"this_property": ["Our DFT code, r²SCAN DFPT permittivity and Born charges with their ground state (12 atoms, 96 k-points, further k-points of its own for the field's response): 3.4 min on 4 vCPUs (Intel Xeon 6975P-C).", "Our DFT code, RPA@r²SCAN dielectric matrix at one q-point with its ground state (12 atoms, 4 k-points, 1,254 empty bands, 150 eV screening cutoff): 63 s on 16 vCPUs (AMD EPYC).", "Our DFT code, DD-RSH-CAM single point (12 atoms, 64 k-points): 3.2 min on 16 vCPUs (AMD EPYC).", "Our DFT code, r²SCAN single point, 2 runs (12 atoms): 9 s (36 k-points) and 20 s (128 k-points) on 4 vCPUs (AMD EPYC).", "Our DFT code, r²SCAN single point with band energies, 3 runs (12 atoms, 36 k-points): from 10 s (bands at 4 k-points) to 27 s (bands at 57 k-points) on 4 vCPUs (AMD EPYC), summing to 47 s.", "Our DFT code, HSE06 single point (12 atoms, 36 k-points): 69 s on 16 vCPUs (AMD EPYC).", "Our DFT code, r²SCAN single point with band energies (12 atoms, 64 k-points, bands at 4 k-points): 20 s on 4 vCPUs (AMD EPYC).", "Our DFT code, r²SCAN DFPT Γ-point phonons, permittivity and Born charges with their ground state (12 atoms, 72 k-points, 6×6×6 k-mesh for the density and further k-points of its own for the field's response): 2.7 min on 16 vCPUs (AMD EPYC).", "pydefect, finite-size charge corrections, 21 runs: 2 to 3 s each on 4 vCPUs, summing to 43 s.", "Its runs, timed or not, include those on the perfect crystal, and the semilocal search for the defect's structures."]}}